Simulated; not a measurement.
{"material": "amorphous Hf₀.₉Mg₀.₁O₁.₉ on GaN", "family": "amorphous insulators on GaN and silicon carbide", "design": {"channel": "GaN", "host": "Hf", "guest": "Mg", "share": 0.1, "nitrogen": 0}, "what": "one periodic stack of amorphous Hf₀.₉Mg₀.₁O₁.₉ and GaN(0001), with two interfaces", "formula": "Ga120Hf33Mg4H18N120O79", "method": "Quenched from the melt with the learned potential PET-MAD, and partly relaxed in r²SCAN with the channel's inner planes held. The barriers use this stack's line-up, HSE06 edges for the channel, and dielectric-dependent PBE0 edges for the vibrating glass. The channel is two mirrored halves, whose backs are capped with hydrogen and face each other across a gap.", "check_against_measurements": {"summary": "Barriers for holes were compared with 18 photoemission values from three groups, mostly of simple oxides on GaN. A change of insulator within one group's values was 0.63 eV off, against 1.03 eV for predicting no change, but among the metal oxides alone it was hardly better than predicting no change. Barriers for electrons failed the same check (1.6 eV off, no better than no change), and oxynitrides, the interface's own dipole and the other properties are unchecked.", "properties": {"barrier for holes": {"bar": "missed, with an error in a change of 0.63 eV, where 0.5 was allowed and predicting no change gives 1.03", "least_change_taken_as_resolved": "0.65 eV"}}, "failed": {"barrier for electrons": "an error in a change of 1.63 eV, against a bar of 0.50 and 1.60 for predicting no change"}}, "known_limit": "Against 12 measured cases on GaN and SiC, ten of this method's conduction edges were within about 0.8 eV, as often high as low. MgO's was about 3 eV too low, and that of an oxide of Al and Ti 1.5 eV too high. So a change in the barrier for electrons between insulators was no better than predicting none.", "caveats": ["By our own rule, a cell is partly crystallised if its cations' strongest Bragg peak is over half a perfect crystal's. Glassy ones have 0.15 to 0.4 of it, and some lie between.", "The hybrid's gaps of these glasses can miss those of real films by about 2 eV either way. Silica's is 9.9 eV against a measured 8.9 (Afanas'ev and Stesmans, 2000), and MgO's barriers on GaN are 2.3 eV for holes and 0.1 for electrons, against a measured 1.2 and 2.8 (Supardan and colleagues, 2019)."], "against_photoemission": "This very pair wasn't compared. In the check's HfO₂ on GaN, the barrier for holes is 0.31 eV above the median of 2 series of measurements (whose values span 1.3 eV). This design may miss by another amount.", "quench_ps": 13.8, "partly_crystallised": false, "strongest_bragg_peak_of_the_cations": 0.241, "barriers_ev": {"electrons": 1.726, "holes": 1.112}, "r2scan_gap_at_one_k_point_ev": 2.29, "largest_force_left_ev_angstrom": 0.088, "structure_from_learned_potential": {"lattice_angstrom": [[9.567, 5.524, 0.0], [-9.567, 5.524, 0.0], [0.0, 0.0, 44.804]], "sites_fractional": [["Ga", 0.0035, 0.5021, 0.6254], ["Ga", 0.1699, 0.8278, 0.6266], ["Ga", 0.9983, 0.9946, 0.6272], ["Ga", 0.1645, 0.3271, 0.6245], ["Ga", 0.3328, 0.6571, 0.6265], ["Ga", 0.3347, 0.1601, 0.627], ["Ga", 0.4976, 0.4904, 0.6258], ["Ga", 0.666, 0.8315, 0.6286], ["Ga", 0.4967, 0.994, 0.6218], ["Ga", 0.6701, 0.3335, 0.624], ["Ga", 0.8314, 0.6652, 0.6248], ["Ga", 0.8316, 0.1616, 0.6276], ["N", 0.171, 0.6642, 0.6113], ["N", 0.3296, 0.9952, 0.6106], ["N", 0.1672, 0.16, 0.6126], ["N", 0.3325, 0.4924, 0.6112], ["N", 0.4992, 0.8242, 0.6118], ["N", 0.4997, 0.3261, 0.6112], ["N", 0.6624, 0.6634, 0.6128], ["N", 0.832, 0.9964, 0.6124], ["N", 0.6688, 0.1649, 0.6118], ["N", 0.8362, 0.5008, 0.6109], ["N", 0.0025, 0.8303, 0.6128], ["N", 0.9967, 0.33, 0.6128], ["Ga", 0.1677, 0.6669, 0.5681], ["Ga", 0.332, 0.9996, 0.5676], ["Ga", 0.167, 0.1652, 0.5686], ["Ga", 0.3334, 0.4994, 0.568], ["Ga", 0.5001, 0.8307, 0.5682], ["Ga", 0.4993, 0.3321, 0.568], ["Ga", 0.6656, 0.6667, 0.5687], ["Ga", 0.8328, 0.9993, 0.5688], ["Ga", 0.668, 0.167, 0.5679], ["Ga", 0.8341, 0.5006, 0.5677], ["Ga", 0.001, 0.8335, 0.5687], ["Ga", 0.999, 0.3327, 0.5685], ["N", 0.0, 0.5, 0.554], ["N", 0.1667, 0.8333, 0.554], ["N", 0.0, 0.0, 0.554], ["N", 0.1667, 0.3333, 0.554], ["N", 0.3333, 0.6667, 0.554], ["N", 0.3333, 0.1667, 0.554], ["N", 0.5, 0.5, 0.554], ["N", 0.6667, 0.8333, 0.554], ["N", 0.5, 0.0, 0.554], ["N", 0.6667, 0.3333, 0.554], ["N", 0.8333, 0.6667, 0.554], ["N", 0.8333, 0.1667, 0.554], ["Ga", 0.0, 0.5, 0.5103], ["Ga", 0.1667, 0.8333, 0.5103], ["Ga", 0.0, 0.0, 0.5103], ["Ga", 0.1667, 0.3333, 0.5103], ["Ga", 0.3333, 0.6667, 0.5103], ["Ga", 0.3333, 0.1667, 0.5103], ["Ga", 0.5, 0.5, 0.5103], ["Ga", 0.6667, 0.8333, 0.5103], ["Ga", 0.5, 0.0, 0.5103], ["Ga", 0.6667, 0.3333, 0.5103], ["Ga", 0.8333, 0.6667, 0.5103], ["Ga", 0.8333, 0.1667, 0.5103], ["N", 0.1667, 0.6667, 0.496], ["N", 0.3333, 1.0, 0.496], ["N", 0.1667, 0.1667, 0.496], ["N", 0.3333, 0.5, 0.496], ["N", 0.5, 0.8333, 0.496], ["N", 0.5, 0.3333, 0.496], ["N", 0.6667, 0.6667, 0.496], ["N", 0.8333, 1.0, 0.496], ["N", 0.6667, 0.1667, 0.496], ["N", 0.8333, 0.5, 0.496], ["N", 0.0, 0.8333, 0.496], ["N", 1.0, 0.3333, 0.496], ["Ga", 0.1667, 0.6667, 0.4523], ["Ga", 0.3333, 1.0, 0.4523], ["Ga", 0.1667, 0.1667, 0.4523], ["Ga", 0.3333, 0.5, 0.4523], ["Ga", 0.5, 0.8333, 0.4523], ["Ga", 0.5, 0.3333, 0.4523], ["Ga", 0.6667, 0.6667, 0.4523], ["Ga", 0.8333, 1.0, 0.4523], ["Ga", 0.6667, 0.1667, 0.4523], ["Ga", 0.8333, 0.5, 0.4523], ["Ga", 0.0, 0.8333, 0.4523], ["Ga", 1.0, 0.3333, 0.4523], ["N", 0.0, 0.5, 0.438], ["N", 0.1667, 0.8333, 0.438], ["N", 0.0, 0.0, 0.438], ["N", 0.1667, 0.3333, 0.438], ["N", 0.3333, 0.6667, 0.438], ["N", 0.3333, 0.1667, 0.438], ["N", 0.5, 0.5, 0.438], ["N", 0.6667, 0.8333, 0.438], ["N", 0.5, 0.0, 0.438], ["N", 0.6667, 0.3333, 0.438], ["N", 0.8333, 0.6667, 0.438], ["N", 0.8333, 0.1667, 0.438], ["Ga", 0.0, 0.5, 0.3944], ["Ga", 0.1667, 0.8333, 0.3944], ["Ga", 0.0, 0.0, 0.3944], ["Ga", 0.1667, 0.3333, 0.3944], ["Ga", 0.3333, 0.6667, 0.3944], ["Ga", 0.3333, 0.1667, 0.3944], ["Ga", 0.5, 0.5, 0.3944], ["Ga", 0.6667, 0.8333, 0.3944], ["Ga", 0.5, 0.0, 0.3944], ["Ga", 0.6667, 0.3333, 0.3944], ["Ga", 0.8333, 0.6667, 0.3944], ["Ga", 0.8333, 0.1667, 0.3944], ["N", 0.1667, 0.6667, 0.3801], ["N", 0.3333, 1.0, 0.3801], ["N", 0.1667, 0.1667, 0.3801], ["N", 0.3333, 0.5, 0.3801], ["N", 0.5, 0.8333, 0.3801], ["N", 0.5, 0.3333, 0.3801], ["N", 0.6667, 0.6667, 0.3801], ["N", 0.8333, 1.0, 0.3801], ["N", 0.6667, 0.1667, 0.3801], ["N", 0.8333, 0.5, 0.3801], ["N", 0.0, 0.8333, 0.3801], ["N", 1.0, 0.3333, 0.3801], ["H", 0.3333, 1.0, 0.3573], ["H", 0.1667, 0.1667, 0.3573], ["H", 0.3333, 0.5, 0.3573], ["H", 0.5, 0.8333, 0.3573], ["H", 0.6667, 0.6667, 0.3573], ["H", 0.6667, 0.1667, 0.3573], ["H", 0.8333, 0.5, 0.3573], ["H", 0.0, 0.8333, 0.3573], ["H", 1.0, 0.3333, 0.3573], ["Ga", 0.0014, 0.5078, 0.001], ["Ga", 0.173, 0.8426, 0.9983], ["Ga", 0.0091, 0.0117, 0.0017], ["Ga", 0.1697, 0.3444, 0.999], ["Ga", 0.3356, 0.673, 0.0011], ["Ga", 0.3393, 0.1741, 0.0003], ["Ga", 0.5032, 0.5031, 0.0019], ["Ga", 0.6687, 0.8373, 0.0009], ["Ga", 0.5044, 0.0055, 0.9983], ["Ga", 0.6697, 0.3399, 0.0018], ["Ga", 0.8393, 0.676, 0.9994], ["Ga", 0.8338, 0.1707, 0.9983], ["N", 0.1696, 0.6752, 0.014], ["N", 0.3382, 0.0063, 0.0137], ["N", 0.1749, 0.1802, 0.0145], ["N", 0.336, 0.5057, 0.0147], ["N", 0.5026, 0.8394, 0.0144], ["N", 0.5026, 0.3377, 0.0155], ["N", 0.6707, 0.672, 0.0145], ["N", 0.8369, 0.0054, 0.0134], ["N", 0.6691, 0.1707, 0.0141], ["N", 0.8366, 0.509, 0.0149], ["N", 0.0077, 0.8427, 0.0145], ["N", 0.0002, 0.337, 0.0136], ["Ga", 0.1671, 0.6684, 0.0578], ["Ga", 0.334, 0.0004, 0.0574], ["Ga", 0.1685, 0.1691, 0.058], ["Ga", 0.3332, 0.5002, 0.0581], ["Ga", 0.5003, 0.8345, 0.0579], ["Ga", 0.5001, 0.3334, 0.0586], ["Ga", 0.6678, 0.6675, 0.058], ["Ga", 0.8338, 0.001, 0.0577], ["Ga", 0.6668, 0.1665, 0.0576], ["Ga", 0.8339, 0.5015, 0.0582], ["Ga", 0.0015, 0.8342, 0.0578], ["Ga", 0.9999, 0.3332, 0.0575], ["N", 0.0, 0.5, 0.0723], ["N", 0.1667, 0.8333, 0.0723], ["N", 0.0, 0.0, 0.0723], ["N", 0.1667, 0.3333, 0.0723], ["N", 0.3333, 0.6667, 0.0723], ["N", 0.3333, 0.1667, 0.0723], ["N", 0.5, 0.5, 0.0723], ["N", 0.6667, 0.8333, 0.0723], ["N", 0.5, 0.0, 0.0723], ["N", 0.6667, 0.3333, 0.0723], ["N", 0.8333, 0.6667, 0.0723], ["N", 0.8333, 0.1667, 0.0723], ["Ga", 0.0, 0.5, 0.1159], ["Ga", 0.1667, 0.8333, 0.1159], ["Ga", 0.0, 0.0, 0.1159], ["Ga", 0.1667, 0.3333, 0.1159], ["Ga", 0.3333, 0.6667, 0.1159], ["Ga", 0.3333, 0.1667, 0.1159], ["Ga", 0.5, 0.5, 0.1159], ["Ga", 0.6667, 0.8333, 0.1159], ["Ga", 0.5, 0.0, 0.1159], ["Ga", 0.6667, 0.3333, 0.1159], ["Ga", 0.8333, 0.6667, 0.1159], ["Ga", 0.8333, 0.1667, 0.1159], ["N", 0.1667, 0.6667, 0.1302], ["N", 0.3333, 1.0, 0.1302], ["N", 0.1667, 0.1667, 0.1302], ["N", 0.3333, 0.5, 0.1302], ["N", 0.5, 0.8333, 0.1302], ["N", 0.5, 0.3333, 0.1302], ["N", 0.6667, 0.6667, 0.1302], ["N", 0.8333, 1.0, 0.1302], ["N", 0.6667, 0.1667, 0.1302], ["N", 0.8333, 0.5, 0.1302], ["N", 0.0, 0.8333, 0.1302], ["N", 1.0, 0.3333, 0.1302], ["Ga", 0.1667, 0.6667, 0.1739], ["Ga", 0.3333, 1.0, 0.1739], ["Ga", 0.1667, 0.1667, 0.1739], ["Ga", 0.3333, 0.5, 0.1739], ["Ga", 0.5, 0.8333, 0.1739], ["Ga", 0.5, 0.3333, 0.1739], ["Ga", 0.6667, 0.6667, 0.1739], ["Ga", 0.8333, 1.0, 0.1739], ["Ga", 0.6667, 0.1667, 0.1739], ["Ga", 0.8333, 0.5, 0.1739], ["Ga", 0.0, 0.8333, 0.1739], ["Ga", 1.0, 0.3333, 0.1739], ["N", 0.0, 0.5, 0.1882], ["N", 0.1667, 0.8333, 0.1882], ["N", 0.0, 0.0, 0.1882], ["N", 0.1667, 0.3333, 0.1882], ["N", 0.3333, 0.6667, 0.1882], ["N", 0.3333, 0.1667, 0.1882], ["N", 0.5, 0.5, 0.1882], ["N", 0.6667, 0.8333, 0.1882], ["N", 0.5, 0.0, 0.1882], ["N", 0.6667, 0.3333, 0.1882], ["N", 0.8333, 0.6667, 0.1882], ["N", 0.8333, 0.1667, 0.1882], ["Ga", 0.0, 0.5, 0.2319], ["Ga", 0.1667, 0.8333, 0.2319], ["Ga", 0.0, 0.0, 0.2319], ["Ga", 0.1667, 0.3333, 0.2319], ["Ga", 0.3333, 0.6667, 0.2319], ["Ga", 0.3333, 0.1667, 0.2319], ["Ga", 0.5, 0.5, 0.2319], ["Ga", 0.6667, 0.8333, 0.2319], ["Ga", 0.5, 0.0, 0.2319], ["Ga", 0.6667, 0.3333, 0.2319], ["Ga", 0.8333, 0.6667, 0.2319], ["Ga", 0.8333, 0.1667, 0.2319], ["N", 0.1667, 0.6667, 0.2462], ["N", 0.3333, 1.0, 0.2462], ["N", 0.1667, 0.1667, 0.2462], ["N", 0.3333, 0.5, 0.2462], ["N", 0.5, 0.8333, 0.2462], ["N", 0.5, 0.3333, 0.2462], ["N", 0.6667, 0.6667, 0.2462], ["N", 0.8333, 1.0, 0.2462], ["N", 0.6667, 0.1667, 0.2462], ["N", 0.8333, 0.5, 0.2462], ["N", 0.0, 0.8333, 0.2462], ["N", 1.0, 0.3333, 0.2462], ["H", 0.3333, 1.0, 0.2689], ["H", 0.1667, 0.1667, 0.2689], ["H", 0.3333, 0.5, 0.2689], ["H", 0.5, 0.8333, 0.2689], ["H", 0.6667, 0.6667, 0.2689], ["H", 0.6667, 0.1667, 0.2689], ["H", 0.8333, 0.5, 0.2689], ["H", 0.0, 0.8333, 0.2689], ["H", 1.0, 0.3333, 0.2689], ["Hf", 0.2581, 0.9385, 0.7663], ["O", 0.453, 0.493, 0.8583], ["O", 0.4164, 0.9522, 0.8937], ["O", 0.4311, 0.3884, 0.72], ["Hf", 0.3142, 0.2866, 0.868], ["Hf", 0.0869, 0.1522, 0.8077], ["O", 0.4667, 0.3225, 0.7715], ["O", 0.4962, 0.0013, 0.957], ["Mg", 0.2866, 0.2333, 0.7478], ["O", 0.4665, 0.4426, 0.6659], ["O", 0.0899, 0.4357, 0.8437], ["O", 0.1325, 0.3102, 0.7794], ["O", 0.6576, 0.9488, 0.7323], ["O", 0.3042, 0.0729, 0.73], ["Hf", 0.9426, 0.2877, 0.8702], ["O", 0.7959, 0.8622, 0.8549], ["O", 0.8989, 0.0311, 0.7917], ["O", 0.4511, 0.573, 0.7664], ["O", 0.9762, 0.9874, 0.6681], ["Hf", 0.5897, 0.4113, 0.9289], ["O", 0.9889, 0.3741, 0.9101], ["O", 0.0043, 0.5079, 0.9602], ["O", 0.3076, 0.6351, 0.8011], ["O", 0.4814, 0.7257, 0.8458], ["Mg", 0.8335, 0.0387, 0.7533], ["O", 0.3832, 0.3374, 0.9106], ["O", 0.1765, 0.7966, 0.7283], ["Hf", 0.191, 0.6606, 0.6959], ["O", 0.5511, 0.1349, 0.7055], ["Hf", 0.1202, 0.5931, 0.8179], ["Hf", 0.0149, 0.8729, 0.937], ["O", 0.4357, 0.2061, 0.8565], ["O", 0.4114, 0.8307, 0.708], ["O", 0.5416, 0.2152, 0.9106], ["O", 0.268, 0.7705, 0.8422], ["O", 0.4842, 0.975, 0.6616], ["Hf", 0.6287, 0.0031, 0.6916], ["O", 0.3078, 0.3248, 0.8205], ["O", 0.6268, 0.3111, 0.8153], ["O", 0.5958, 0.0185, 0.8385], ["O", 0.0248, 0.5002, 0.7775], ["O", 0.9371, 0.1281, 0.846], ["Mg", 0.833, 0.3508, 0.939], ["Hf", 0.0763, 0.3896, 0.7472], ["Hf", 0.4991, 0.7699, 0.7498], ["O", 0.1734, 0.3587, 0.9562], ["O", 0.8986, 0.6991, 0.7191], ["Hf", 0.4189, 0.5434, 0.8142], ["O", 0.7974, 0.5676, 0.7748], ["O", 0.6454, 0.8327, 0.9592], ["O", 0.597, 0.8484, 0.7903], ["O", 0.1033, 0.7716, 0.7866], ["O", 0.6101, 0.5695, 0.8059], ["O", 0.6849, 0.4381, 0.7205], ["Hf", 0.805, 0.8027, 0.6986], ["O", 0.7416, 0.5877, 0.8604], ["Hf", 0.3753, 0.0382, 0.9307], ["Hf", 0.9859, 0.9986, 0.8745], ["Hf", 0.3116, 0.4389, 0.6923], ["O", 0.6185, 0.6031, 0.9111], ["Hf", 0.2012, 0.2129, 0.9339], ["O", 0.9531, 0.5958, 0.8369], ["O", 0.1205, 0.2224, 0.8912], ["O", 0.8689, 0.7213, 0.9598], ["O", 0.689, 0.3692, 0.6651], ["O", 0.7904, 0.328, 0.8603], ["O", 0.0121, 0.5393, 0.6661], ["O", 0.9698, 0.8033, 0.8924], ["O", 0.9991, 0.5223, 0.7206], ["Hf", 0.3411, 0.9758, 0.6957], ["Hf", 0.8477, 0.529, 0.691], ["O", 0.353, 0.1869, 0.9582], ["Hf", 0.5963, 0.5162, 0.7549], ["Hf", 0.9847, 0.6444, 0.7542], ["Hf", 0.4428, 0.864, 0.8127], ["O", 0.3327, 0.588, 0.9058], ["O", 0.8179, 0.6678, 0.6662], ["Hf", 0.923, 0.6098, 0.8824], ["O", 0.1503, 0.0859, 0.8457], ["O", 0.3302, 0.6551, 0.9599], ["Hf", 0.4977, 0.6589, 0.9368], ["O", 0.3034, 0.6028, 0.6671], ["O", 0.6422, 0.6945, 0.7271], ["O", 0.6777, 0.358, 0.9615], ["O", 0.0518, 0.045, 0.961], ["O", 0.1851, 0.8736, 0.956], ["O", 0.8878, 0.976, 0.915], ["O", 0.3563, 0.1429, 0.6685], ["Hf", 0.7488, 0.5101, 0.8198], ["O", 0.1396, 0.6595, 0.8987], ["O", 0.3901, 0.0216, 0.8028], ["Hf", 0.3538, 0.7565, 0.8811], ["Hf", 0.6005, 0.1592, 0.8697], ["O", 0.1885, 0.0391, 0.9113], ["Hf", 0.5231, 0.3018, 0.6937], ["Hf", 0.7286, 0.9988, 0.9281], ["O", 0.3868, 0.8539, 0.7671], ["Hf", 0.4205, 0.2128, 0.8096], ["O", 0.1658, 0.2755, 0.7201], ["O", 0.9145, 0.2207, 0.73], ["O", 0.1484, 0.3046, 0.6659], ["Mg", 0.7541, 0.9696, 0.8241], ["O", 0.9162, 0.9787, 0.7218], ["O", 0.198, 0.8215, 0.6679], ["Hf", 0.9927, 0.1485, 0.6942], ["O", 0.2498, 0.5436, 0.723], ["O", 0.5113, 0.5058, 0.9605], ["O", 0.8118, 0.1627, 0.9568], ["O", 0.7903, 0.4808, 0.9118], ["Hf", 0.6258, 0.6853, 0.871], ["O", 0.5726, 0.8135, 0.9023], ["O", 0.2084, 0.0937, 0.7833], ["Hf", 0.1522, 0.5279, 0.9318], ["O", 0.7407, 0.1222, 0.894], ["O", 0.8218, 0.1435, 0.6705], ["O", 0.6741, 0.8496, 0.6709]]}, "structure_after_r2scan": {"lattice_angstrom": [[9.567, 5.524, 0.0], [-9.567, 5.524, 0.0], [0.0, 0.0, 44.804]], "sites_fractional": [["Ga", 0.0025, 0.5021, 0.6256], ["Ga", 0.1693, 0.8279, 0.6266], ["Ga", 0.9979, 0.9948, 0.6275], ["Ga", 0.1638, 0.3271, 0.6249], ["Ga", 0.3321, 0.6572, 0.6268], ["Ga", 0.3346, 0.1604, 0.6271], ["Ga", 0.4966, 0.4903, 0.6263], ["Ga", 0.6652, 0.8313, 0.6287], ["Ga", 0.4959, 0.9938, 0.6222], ["Ga", 0.6694, 0.3335, 0.6244], ["Ga", 0.8307, 0.6653, 0.625], ["Ga", 0.8306, 0.1609, 0.6278], ["N", 0.1704, 0.664, 0.6113], ["N", 0.3294, 0.9953, 0.6107], ["N", 0.1668, 0.1605, 0.6127], ["N", 0.3316, 0.4923, 0.6114], ["N", 0.4985, 0.8243, 0.6119], ["N", 0.4995, 0.3266, 0.6114], ["N", 0.6615, 0.6632, 0.6128], ["N", 0.8315, 0.9962, 0.6124], ["N", 0.668, 0.1648, 0.612], ["N", 0.8353, 0.5009, 0.6111], ["N", 0.0019, 0.8304, 0.6128], ["N", 0.9961, 0.3298, 0.613], ["Ga", 0.1678, 0.6669, 0.5682], ["Ga", 0.332, 0.9996, 0.5678], ["Ga", 0.1669, 0.1653, 0.5688], ["Ga", 0.3333, 0.4994, 0.5682], ["Ga", 0.5, 0.8308, 0.5684], ["Ga", 0.4994, 0.3323, 0.5682], ["Ga", 0.6654, 0.6667, 0.5688], ["Ga", 0.8328, 0.9993, 0.5689], ["Ga", 0.6679, 0.167, 0.5682], ["Ga", 0.834, 0.5006, 0.5679], ["Ga", 0.0009, 0.8336, 0.5688], ["Ga", 0.999, 0.3327, 0.5687], ["N", 0.0, 0.5, 0.554], ["N", 0.1667, 0.8333, 0.554], ["N", 0.0, 0.0, 0.554], ["N", 0.1667, 0.3333, 0.554], ["N", 0.3333, 0.6667, 0.554], ["N", 0.3333, 0.1667, 0.554], ["N", 0.5, 0.5, 0.554], ["N", 0.6667, 0.8333, 0.554], ["N", 0.5, 0.0, 0.554], ["N", 0.6667, 0.3333, 0.554], ["N", 0.8333, 0.6667, 0.554], ["N", 0.8333, 0.1667, 0.554], ["Ga", 0.0, 0.5, 0.5103], ["Ga", 0.1667, 0.8333, 0.5103], ["Ga", 0.0, 0.0, 0.5103], ["Ga", 0.1667, 0.3333, 0.5103], ["Ga", 0.3333, 0.6667, 0.5103], ["Ga", 0.3333, 0.1667, 0.5103], ["Ga", 0.5, 0.5, 0.5103], ["Ga", 0.6667, 0.8333, 0.5103], ["Ga", 0.5, 0.0, 0.5103], ["Ga", 0.6667, 0.3333, 0.5103], ["Ga", 0.8333, 0.6667, 0.5103], ["Ga", 0.8333, 0.1667, 0.5103], ["N", 0.1667, 0.6667, 0.496], ["N", 0.3333, 1.0, 0.496], ["N", 0.1667, 0.1667, 0.496], ["N", 0.3333, 0.5, 0.496], ["N", 0.5, 0.8333, 0.496], ["N", 0.5, 0.3333, 0.496], ["N", 0.6667, 0.6667, 0.496], ["N", 0.8333, 1.0, 0.496], ["N", 0.6667, 0.1667, 0.496], ["N", 0.8333, 0.5, 0.496], ["N", 0.0, 0.8333, 0.496], ["N", 1.0, 0.3333, 0.496], ["Ga", 0.1667, 0.6667, 0.4523], ["Ga", 0.3333, 1.0, 0.4523], ["Ga", 0.1667, 0.1667, 0.4523], ["Ga", 0.3333, 0.5, 0.4523], ["Ga", 0.5, 0.8333, 0.4523], ["Ga", 0.5, 0.3333, 0.4523], ["Ga", 0.6667, 0.6667, 0.4523], ["Ga", 0.8333, 1.0, 0.4523], ["Ga", 0.6667, 0.1667, 0.4523], ["Ga", 0.8333, 0.5, 0.4523], ["Ga", 0.0, 0.8333, 0.4523], ["Ga", 1.0, 0.3333, 0.4523], ["N", 0.0, 0.5, 0.438], ["N", 0.1667, 0.8333, 0.438], ["N", 0.0, 0.0, 0.438], ["N", 0.1667, 0.3333, 0.438], ["N", 0.3333, 0.6667, 0.438], ["N", 0.3333, 0.1667, 0.438], ["N", 0.5, 0.5, 0.438], ["N", 0.6667, 0.8333, 0.438], ["N", 0.5, 0.0, 0.438], ["N", 0.6667, 0.3333, 0.438], ["N", 0.8333, 0.6667, 0.438], ["N", 0.8333, 0.1667, 0.438], ["Ga", 0.0, 0.5, 0.3944], ["Ga", 0.1667, 0.8333, 0.3944], ["Ga", 0.0, 0.0, 0.3944], ["Ga", 0.1667, 0.3333, 0.3944], ["Ga", 0.3333, 0.6667, 0.3944], ["Ga", 0.3333, 0.1667, 0.3944], ["Ga", 0.5, 0.5, 0.3944], ["Ga", 0.6667, 0.8333, 0.3944], ["Ga", 0.5, 0.0, 0.3944], ["Ga", 0.6667, 0.3333, 0.3944], ["Ga", 0.8333, 0.6667, 0.3944], ["Ga", 0.8333, 0.1667, 0.3944], ["N", 0.1667, 0.6667, 0.3801], ["N", 0.3333, 1.0, 0.3801], ["N", 0.1667, 0.1667, 0.3801], ["N", 0.3333, 0.5, 0.3801], ["N", 0.5, 0.8333, 0.3801], ["N", 0.5, 0.3333, 0.3801], ["N", 0.6667, 0.6667, 0.3801], ["N", 0.8333, 1.0, 0.3801], ["N", 0.6667, 0.1667, 0.3801], ["N", 0.8333, 0.5, 0.3801], ["N", 0.0, 0.8333, 0.3801], ["N", 1.0, 0.3333, 0.3801], ["H", 0.3333, 1.0, 0.3573], ["H", 0.1667, 0.1667, 0.3573], ["H", 0.3333, 0.5, 0.3573], ["H", 0.5, 0.8333, 0.3573], ["H", 0.6667, 0.6667, 0.3573], ["H", 0.6667, 0.1667, 0.3573], ["H", 0.8333, 0.5, 0.3573], ["H", 0.0, 0.8333, 0.3573], ["H", 1.0, 0.3333, 0.3573], ["Ga", 0.9988, 0.5052, 0.0013], ["Ga", 0.1701, 0.8405, 0.9981], ["Ga", 0.006, 0.0086, 0.0015], ["Ga", 0.1673, 0.3413, 0.9993], ["Ga", 0.3333, 0.6705, 0.0012], ["Ga", 0.3365, 0.1718, 0.9999], ["Ga", 0.5007, 0.5009, 0.0017], ["Ga", 0.666, 0.8357, 0.0003], ["Ga", 0.5012, 0.0039, 0.9984], ["Ga", 0.6666, 0.3373, 0.0017], ["Ga", 0.8361, 0.6736, 0.9997], ["Ga", 0.8302, 0.1673, 0.998], ["N", 0.1675, 0.6734, 0.014], ["N", 0.3352, 0.0045, 0.0137], ["N", 0.1721, 0.177, 0.0144], ["N", 0.3339, 0.5034, 0.0148], ["N", 0.5005, 0.8379, 0.0143], ["N", 0.4998, 0.3354, 0.0154], ["N", 0.6679, 0.6706, 0.0144], ["N", 0.8344, 0.0031, 0.0133], ["N", 0.6669, 0.1687, 0.0141], ["N", 0.8337, 0.5065, 0.0149], ["N", 0.0053, 0.8405, 0.0145], ["N", 0.9976, 0.3341, 0.0136], ["Ga", 0.1669, 0.6683, 0.0577], ["Ga", 0.3336, 0.0003, 0.0573], ["Ga", 0.1682, 0.1687, 0.0578], ["Ga", 0.333, 0.4999, 0.0581], ["Ga", 0.5001, 0.8344, 0.0577], ["Ga", 0.4997, 0.3332, 0.0584], ["Ga", 0.6674, 0.6674, 0.0579], ["Ga", 0.8334, 0.0007, 0.0575], ["Ga", 0.6666, 0.1663, 0.0575], ["Ga", 0.8334, 0.5012, 0.0581], ["Ga", 0.0012, 0.834, 0.0577], ["Ga", 0.9994, 0.3327, 0.0574], ["N", 0.0, 0.5, 0.0723], ["N", 0.1667, 0.8333, 0.0723], ["N", 0.0, 0.0, 0.0723], ["N", 0.1667, 0.3333, 0.0723], ["N", 0.3333, 0.6667, 0.0723], ["N", 0.3333, 0.1667, 0.0723], ["N", 0.5, 0.5, 0.0723], ["N", 0.6667, 0.8333, 0.0723], ["N", 0.5, 0.0, 0.0723], ["N", 0.6667, 0.3333, 0.0723], ["N", 0.8333, 0.6667, 0.0723], ["N", 0.8333, 0.1667, 0.0723], ["Ga", 0.0, 0.5, 0.1159], ["Ga", 0.1667, 0.8333, 0.1159], ["Ga", 0.0, 0.0, 0.1159], ["Ga", 0.1667, 0.3333, 0.1159], ["Ga", 0.3333, 0.6667, 0.1159], ["Ga", 0.3333, 0.1667, 0.1159], ["Ga", 0.5, 0.5, 0.1159], ["Ga", 0.6667, 0.8333, 0.1159], ["Ga", 0.5, 0.0, 0.1159], ["Ga", 0.6667, 0.3333, 0.1159], ["Ga", 0.8333, 0.6667, 0.1159], ["Ga", 0.8333, 0.1667, 0.1159], ["N", 0.1667, 0.6667, 0.1302], ["N", 0.3333, 1.0, 0.1302], ["N", 0.1667, 0.1667, 0.1302], ["N", 0.3333, 0.5, 0.1302], ["N", 0.5, 0.8333, 0.1302], ["N", 0.5, 0.3333, 0.1302], ["N", 0.6667, 0.6667, 0.1302], ["N", 0.8333, 1.0, 0.1302], ["N", 0.6667, 0.1667, 0.1302], ["N", 0.8333, 0.5, 0.1302], ["N", 0.0, 0.8333, 0.1302], ["N", 1.0, 0.3333, 0.1302], ["Ga", 0.1667, 0.6667, 0.1739], ["Ga", 0.3333, 1.0, 0.1739], ["Ga", 0.1667, 0.1667, 0.1739], ["Ga", 0.3333, 0.5, 0.1739], ["Ga", 0.5, 0.8333, 0.1739], ["Ga", 0.5, 0.3333, 0.1739], ["Ga", 0.6667, 0.6667, 0.1739], ["Ga", 0.8333, 1.0, 0.1739], ["Ga", 0.6667, 0.1667, 0.1739], ["Ga", 0.8333, 0.5, 0.1739], ["Ga", 0.0, 0.8333, 0.1739], ["Ga", 1.0, 0.3333, 0.1739], ["N", 0.0, 0.5, 0.1882], ["N", 0.1667, 0.8333, 0.1882], ["N", 0.0, 0.0, 0.1882], ["N", 0.1667, 0.3333, 0.1882], ["N", 0.3333, 0.6667, 0.1882], ["N", 0.3333, 0.1667, 0.1882], ["N", 0.5, 0.5, 0.1882], ["N", 0.6667, 0.8333, 0.1882], ["N", 0.5, 0.0, 0.1882], ["N", 0.6667, 0.3333, 0.1882], ["N", 0.8333, 0.6667, 0.1882], ["N", 0.8333, 0.1667, 0.1882], ["Ga", 0.0, 0.5, 0.2319], ["Ga", 0.1667, 0.8333, 0.2319], ["Ga", 0.0, 0.0, 0.2319], ["Ga", 0.1667, 0.3333, 0.2319], ["Ga", 0.3333, 0.6667, 0.2319], ["Ga", 0.3333, 0.1667, 0.2319], ["Ga", 0.5, 0.5, 0.2319], ["Ga", 0.6667, 0.8333, 0.2319], ["Ga", 0.5, 0.0, 0.2319], ["Ga", 0.6667, 0.3333, 0.2319], ["Ga", 0.8333, 0.6667, 0.2319], ["Ga", 0.8333, 0.1667, 0.2319], ["N", 0.1667, 0.6667, 0.2462], ["N", 0.3333, 1.0, 0.2462], ["N", 0.1667, 0.1667, 0.2462], ["N", 0.3333, 0.5, 0.2462], ["N", 0.5, 0.8333, 0.2462], ["N", 0.5, 0.3333, 0.2462], ["N", 0.6667, 0.6667, 0.2462], ["N", 0.8333, 1.0, 0.2462], ["N", 0.6667, 0.1667, 0.2462], ["N", 0.8333, 0.5, 0.2462], ["N", 0.0, 0.8333, 0.2462], ["N", 1.0, 0.3333, 0.2462], ["H", 0.3333, 1.0, 0.2689], ["H", 0.1667, 0.1667, 0.2689], ["H", 0.3333, 0.5, 0.2689], ["H", 0.5, 0.8333, 0.2689], ["H", 0.6667, 0.6667, 0.2689], ["H", 0.6667, 0.1667, 0.2689], ["H", 0.8333, 0.5, 0.2689], ["H", 0.0, 0.8333, 0.2689], ["H", 1.0, 0.3333, 0.2689], ["Hf", 0.2539, 0.9394, 0.7657], ["O", 0.4458, 0.4895, 0.8583], ["O", 0.3891, 0.9239, 0.8966], ["O", 0.4295, 0.3885, 0.7206], ["Hf", 0.3057, 0.2841, 0.8677], ["Hf", 0.0779, 0.1475, 0.8076], ["O", 0.4728, 0.3233, 0.7725], ["O", 0.4875, 0.0006, 0.9574], ["Mg", 0.2889, 0.2351, 0.7477], ["O", 0.464, 0.443, 0.6663], ["O", 0.0902, 0.433, 0.8455], ["O", 0.1134, 0.3075, 0.7809], ["O", 0.6514, 0.9479, 0.7332], ["O", 0.3069, 0.0778, 0.7296], ["Hf", 0.9444, 0.2791, 0.872], ["O", 0.7919, 0.8535, 0.8544], ["O", 0.892, 0.0222, 0.7914], ["O", 0.4492, 0.5716, 0.7669], ["O", 0.9761, 0.9888, 0.6683], ["Hf", 0.5813, 0.403, 0.9286], ["O", 0.9833, 0.358, 0.9124], ["O", 0.998, 0.5013, 0.9606], ["O", 0.3005, 0.6294, 0.8011], ["O", 0.4765, 0.7228, 0.8457], ["Mg", 0.8296, 0.0399, 0.7533], ["O", 0.3746, 0.3277, 0.9103], ["O", 0.1764, 0.7998, 0.7275], ["Hf", 0.1884, 0.6607, 0.696], ["O", 0.5502, 0.1345, 0.7057], ["Hf", 0.1143, 0.5834, 0.8188], ["Hf", 0.0067, 0.8641, 0.9367], ["O", 0.4246, 0.2021, 0.8566], ["O", 0.4093, 0.8307, 0.7081], ["O", 0.5374, 0.208, 0.9087], ["O", 0.2592, 0.7636, 0.8419], ["O", 0.4834, 0.9746, 0.6619], ["Hf", 0.6261, 0.0016, 0.6922], ["O", 0.3005, 0.3224, 0.8199], ["O", 0.6211, 0.2997, 0.8209], ["O", 0.5904, 0.0221, 0.8384], ["O", 0.0222, 0.5038, 0.7776], ["O", 0.9311, 0.1212, 0.8458], ["Mg", 0.8246, 0.3425, 0.9392], ["Hf", 0.0714, 0.3904, 0.7472], ["Hf", 0.4925, 0.7688, 0.7503], ["O", 0.1683, 0.3515, 0.9569], ["O", 0.8946, 0.6992, 0.7193], ["Hf", 0.4147, 0.5424, 0.8141], ["O", 0.7907, 0.5593, 0.7749], ["O", 0.641, 0.8308, 0.9587], ["O", 0.5887, 0.845, 0.7911], ["O", 0.0921, 0.7812, 0.7852], ["O", 0.6076, 0.5675, 0.807], ["O", 0.6832, 0.4384, 0.7205], ["Hf", 0.803, 0.8031, 0.6987], ["O", 0.7334, 0.5767, 0.8606], ["Hf", 0.3689, 0.0325, 0.9299], ["Hf", 0.9817, 0.9863, 0.8741], ["Hf", 0.3106, 0.4406, 0.6928], ["O", 0.6099, 0.5943, 0.9107], ["Hf", 0.1912, 0.2052, 0.9336], ["O", 0.9486, 0.5958, 0.8354], ["O", 0.1122, 0.2188, 0.8907], ["O", 0.8616, 0.7158, 0.9601], ["O", 0.687, 0.3688, 0.6654], ["O", 0.8066, 0.3457, 0.8622], ["O", 0.0092, 0.5392, 0.6661], ["O", 0.9612, 0.7909, 0.8925], ["O", 0.9974, 0.524, 0.7207], ["Hf", 0.3389, 0.9753, 0.6957], ["Hf", 0.8454, 0.5296, 0.6911], ["O", 0.3443, 0.1823, 0.9579], ["Hf", 0.5958, 0.5176, 0.7549], ["Hf", 0.9787, 0.6444, 0.7547], ["Hf", 0.4363, 0.864, 0.8132], ["O", 0.3253, 0.579, 0.9064], ["O", 0.8162, 0.6685, 0.6662], ["Hf", 0.9145, 0.595, 0.8818], ["O", 0.145, 0.0822, 0.8451], ["O", 0.3252, 0.6476, 0.9602], ["Hf", 0.4935, 0.6545, 0.9367], ["O", 0.302, 0.6032, 0.6672], ["O", 0.6403, 0.6952, 0.7273], ["O", 0.6672, 0.3478, 0.9614], ["O", 0.0433, 0.0372, 0.9607], ["O", 0.1773, 0.868, 0.956], ["O", 0.882, 0.9732, 0.9139], ["O", 0.3563, 0.1437, 0.6684], ["Hf", 0.7436, 0.5049, 0.82], ["O", 0.1237, 0.6393, 0.8979], ["O", 0.3825, 0.0199, 0.8027], ["Hf", 0.3408, 0.7421, 0.8809], ["Hf", 0.6094, 0.1808, 0.866], ["O", 0.1753, 0.0313, 0.9106], ["Hf", 0.5215, 0.3004, 0.6943], ["Hf", 0.7217, 0.9945, 0.9261], ["O", 0.3776, 0.849, 0.7678], ["Hf", 0.4116, 0.2095, 0.81], ["O", 0.1638, 0.2777, 0.721], ["O", 0.9103, 0.2216, 0.7297], ["O", 0.1474, 0.3057, 0.6663], ["Mg", 0.7482, 0.9627, 0.8242], ["O", 0.9112, 0.9799, 0.7217], ["O", 0.1961, 0.8214, 0.6677], ["Hf", 0.9911, 0.1499, 0.6944], ["O", 0.2479, 0.545, 0.7235], ["O", 0.5067, 0.5012, 0.9605], ["O", 0.8022, 0.1528, 0.9566], ["O", 0.7833, 0.4744, 0.9126], ["Hf", 0.6203, 0.6784, 0.8707], ["O", 0.5672, 0.8065, 0.902], ["O", 0.206, 0.0974, 0.7827], ["Hf", 0.1454, 0.5189, 0.9324], ["O", 0.736, 0.1217, 0.8922], ["O", 0.8197, 0.1417, 0.6705], ["O", 0.6712, 0.8477, 0.6709]]}, "definitions": "The barrier for holes is the channel's valence edge less the insulator's, and that for electrons is the insulator's conduction edge less the channel's. By our own rule, the glass's valence edge passes over one filled level for every 20 anions, which in oxides usually puts it 0.2 to 0.7 eV under the highest, and with nitrogen can put it further. Its conduction edge passes over up to as many empty levels that are spread over fewer than ten atoms.", "run_times": ["r²SCAN and HSE06 on the channel's crystal (4 atoms): 11 s on 16 vCPUs (Intel Xeon).", "melt, quench and vibrations of the glass with PET-MAD, 6 runs (104 atoms): 1,799 to 2,653 s each on 4 vCPUs (AMD EPYC).", "r²SCAN relaxation of the glass in the DFT code, 6 runs (104 atoms): 200 to 712 s each on 16 vCPUs (AMD EPYC).", "levels of the glass in the DFT code, once with HSE06 and twice with dielectric-dependent PBE0, 6 runs (104 atoms): 451 to 629 s each on 16 vCPUs (AMD EPYC).", "melt and quench of the insulator on the channel with PET-MAD, 10 runs (284 atoms): 1,389 to 2,737 s each on 16 vCPUs (AMD EPYC).", "r²SCAN relaxation of the stack in the DFT code, 10 runs (374 atoms): 408 to 1,107 s each on 16 vCPUs (AMD EPYC, Intel Xeon)."]}